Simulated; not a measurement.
{"material": "monolayer HfS₂ on NbC(100)", "family": "contacts to monolayer semiconductors", "design": {"channel": "HfS2", "contact": "NbC", "face": null}, "system": "monolayer HfS₂ on NbC(100)", "channel": "HfS₂", "contact": "NbC", "contact_structure": "rock salt", "contact_face": "(100)", "method": "One unstrained sheet on a slab of the contact, relaxed in r²SCAN+rVV10 by our DFT code, with 0.1 eV of Gaussian smearing, from a structure that the learned potential PET-MAD had chosen and relaxed. The free sheet's HSE06 band edges, with spin–orbit shifts from r²SCAN in VASP, are placed by the electrostatic potential at the sheet's innermost atoms. The values are the cells' weighted mean.", "check_against_measurements": {"summary": "Against published spectra of 18 monolayers on clean conductors (such as those of Bruix et al.), hole barriers were 0.20 eV off (root mean square, and 0.64 at worst), and the change from one channel to another 0.13 eV off, while three monolayer transistors' electron barriers (Xing et al. and Liu et al.) were 0.16 to 0.63 eV under the calculated ones. The change from one contact to another is much less sure: in those spectra it was 0.23 eV off, no better than predicting no change (0.20), and in devices, mostly of thicker flakes that were calculated as one sheet, it was 0.34 eV off against 0.42, a gain that rests on one laboratory's series, with only 5 of 14 large calculated changes measured at half their size or more. One more measured contact gave no result, as its relaxation didn't settle. A later comparison, with one spectrum each of MoSSe, WSSe, PtTe₂, phosphorene, arsenene and PbI₂ (such as that of Sakano et al.), was worse: their hole barriers were 0.38 eV off (0.73 for phosphorene), and a change of channel 0.41 eV, against 0.73 for predicting none. Beyond those, only the dichalcogenides of Mo and W, PtSe₂, InSe and GaSe were compared. The other properties, the metallic compounds and most of the other contacts weren't.", "properties": {"electron barrier": {"bar": "missed, with an error of 0.23 eV in a change of contact in spectra, against 0.20 for predicting no change, though it met the bar in devices and, over all the spectra, for a change of channel", "least_change_taken_as_resolved": "0.45 eV"}, "hole barrier": {"bar": "missed, with an error of 0.23 eV in a change of contact in spectra, against 0.20 for predicting no change, though it met the bar in devices and, over all the spectra, for a change of channel", "least_change_taken_as_resolved": "0.45 eV"}}, "failed": {"a barrier's change between two contacts, against spectra": "an error in a change of 0.23 eV, against a bar of 0.40 and 0.20 for predicting no change, though it beat that against devices"}}, "limits": "This is an ideal, clean and static contact to an undoped sheet, unlike a metal that is evaporated straight onto one. The free sheet's edges are moved rigidly, which leaves out the contact's screening of the gap and the mixing of their states. Barriers read from transistors can be far lower. Only pure Fe, Co and Ni have spin, and no charge density wave is looked for, though a contact's free top layer can relax into one. The sheet can shift one thin slab's work function by up to about 0.3 eV.", "caution": "Some of these results are doubtful; see the notes after them.", "definitions": "The electron barrier is the sheet's conduction edge less the Fermi level, and the hole barrier the Fermi level less its valence edge. The spacing is between the two facing planes of atoms. The work of separation parts the two without letting either relax.", "free_sheet": {"structure": "1T", "lattice_A": [3.633, 3.633], "ionisation_energy_eV": 6.946, "electron_affinity_eV": 4.893}, "values": {"electron_barrier_eV": 0.261, "hole_barrier_eV": 1.792, "work_function_of_slab_underside_eV": 3.711, "vacuum_level_change_on_adding_sheet_eV": 1.321, "rigid_work_of_separation_J_per_m2": 0.935, "spacing_between_outer_planes_A": 2.766}, "cells": [{"contact_thickness": "4 planes", "contact_strains": [0.0048, -0.0056], "area_A2": 80.02, "weight": 0.5, "values": {"electron_barrier_eV": 0.259, "hole_barrier_eV": 1.794, "work_function_of_slab_underside_eV": 3.689, "vacuum_level_change_on_adding_sheet_eV": 1.34, "rigid_work_of_separation_J_per_m2": 0.941, "spacing_between_outer_planes_A": 2.771}, "largest_force_eV_per_A": 0.014, "structure_from_learned_potential": {"cell_A": [[0.0, 6.293, 0.0], [-12.716, -3.146, 0.0], [0.0, 0.0, 26.546]], "symbols": ["Hf", "S", "S", "Hf", "S", "S", "Hf", "S", "S", "Hf", "S", "S", "Hf", "S", "S", "Hf", "S", "S", "Hf", "S", "S", "Nb", "Nb", "Nb", "Nb", "Nb", "Nb", "Nb", "Nb", "C", "C", "C", "C", "C", "C", "C", "C", "Nb", "Nb", "Nb", "Nb", "Nb", "Nb", "Nb", "Nb", "C", "C", "C", "C", "C", "C", "C", "C", "Nb", "Nb", "Nb", "Nb", "Nb", "Nb", "Nb", "Nb", "C", "C", "C", "C", "C", "C", "C", "C", "Nb", "Nb", "Nb", "Nb", "Nb", "Nb", "Nb", "Nb", "C", "C", "C", "C", "C", "C", "C", "C"], "positions_A": [[-22.506, 2.103, 18.12], [-22.509, 4.198, 19.546], [-20.69, 3.157, 16.666], [-18.871, 2.103, 18.12], [-18.87, 4.198, 19.546], [-17.023, 3.157, 16.654], [-20.689, 5.249, 18.131], [-20.688, 7.354, 19.545], [-18.89, 6.296, 16.619], [-15.236, 2.103, 18.123], [-15.234, 4.202, 19.544], [-13.377, 3.155, 16.626], [-17.058, 5.25, 18.13], [-17.056, 7.353, 19.545], [-15.284, 6.301, 16.626], [-11.604, 2.104, 18.13], [-11.604, 4.207, 19.544], [-9.77, 3.15, 16.619], [-13.425, 5.249, 18.122], [-13.428, 7.348, 19.544], [-11.641, 6.304, 16.651], [-0.031, 0.002, 13.68], [-3.212, 0.002, 13.657], [-6.372, 0.0, 13.647], [-9.522, 0.001, 13.647], [0.031, 3.148, 13.659], [-3.151, 3.149, 13.681], [-6.35, 3.149, 13.694], [-9.551, 3.149, 13.693], [-11.131, -1.577, 13.841], [-1.593, 1.572, 13.836], [-4.771, 1.574, 13.836], [-7.949, 1.575, 13.835], [-11.128, 1.574, 13.836], [-1.59, 4.718, 13.837], [-4.769, 4.716, 13.842], [-7.95, -1.577, 13.842], [-11.127, 1.573, 11.511], [-1.59, 4.72, 11.511], [-4.769, 4.72, 11.511], [-7.948, -1.573, 11.511], [-11.127, -1.573, 11.511], [-1.59, 1.573, 11.511], [-4.769, 1.573, 11.511], [-7.948, 1.573, 11.511], [-9.537, 3.146, 11.59], [0.0, 0.0, 11.59], [-3.179, 0.0, 11.59], [-6.358, 0.0, 11.59], [-9.537, 0.0, 11.59], [0.0, 3.146, 11.59], [-3.179, 3.146, 11.59], [-6.358, 3.146, 11.59], [-9.537, 0.0, 9.371], [0.0, 3.146, 9.371], [-3.179, 3.146, 9.371], [-6.358, 3.146, 9.371], [-9.537, 3.146, 9.371], [0.0, 0.0, 9.371], [-3.179, 0.0, 9.371], [-6.358, 0.0, 9.371], [-7.948, 1.573, 9.265], [-11.127, 1.573, 9.265], [-1.59, 4.72, 9.265], [-4.769, 4.72, 9.265], [-7.948, -1.573, 9.265], [-11.127, -1.573, 9.265], [-1.59, 1.573, 9.265], [-4.769, 1.573, 9.265], [-7.948, -1.573, 7.209], [-11.127, -1.573, 7.209], [-1.59, 1.573, 7.209], [-4.769, 1.573, 7.209], [-7.948, 1.573, 7.209], [-11.127, 1.573, 7.209], [-1.59, 4.72, 7.209], [-4.769, 4.72, 7.209], [-6.358, 0.0, 7.0], [-9.537, 0.0, 7.0], [0.0, 3.146, 7.0], [-3.179, 3.146, 7.0], [-6.358, 3.146, 7.0], [-9.537, 3.146, 7.0], [0.0, 0.0, 7.0], [-3.179, 0.0, 7.0]]}, "structure_after_dft": {"cell_A": [[0.0, 6.293, 0.0], [-12.716, -3.146, 0.0], [0.0, 0.0, 26.546]], "symbols": ["Hf", "S", "S", "Hf", "S", "S", "Hf", "S", "S", "Hf", "S", "S", "Hf", "S", "S", "Hf", "S", "S", "Hf", "S", "S", "Nb", "Nb", "Nb", "Nb", "Nb", "Nb", "Nb", "Nb", "C", "C", "C", "C", "C", "C", "C", "C", "Nb", "Nb", "Nb", "Nb", "Nb", "Nb", "Nb", "Nb", "C", "C", "C", "C", "C", "C", "C", "C", "Nb", "Nb", "Nb", "Nb", "Nb", "Nb", "Nb", "Nb", "C", "C", "C", "C", "C", "C", "C", "C", "Nb", "Nb", "Nb", "Nb", "Nb", "Nb", "Nb", "Nb", "C", "C", "C", "C", "C", "C", "C", "C"], "positions_A": [[-22.506, 2.093, 18.001], [-22.505, 4.172, 19.45], [-20.688, 3.154, 16.553], [-18.864, 2.093, 18.0], [-18.865, 4.173, 19.449], [-17.004, 3.148, 16.542], [-20.686, 5.236, 18.05], [-20.684, 7.344, 19.432], [-18.886, 6.272, 16.523], [-15.231, 2.086, 18.022], [-15.229, 4.18, 19.448], [-13.368, 3.136, 16.529], [-17.051, 5.233, 18.041], [-17.057, 7.338, 19.438], [-15.284, 6.282, 16.528], [-11.604, 2.085, 18.04], [-11.596, 4.191, 19.437], [-9.764, 3.126, 16.524], [-13.424, 5.232, 18.023], [-13.424, 7.326, 19.449], [-11.653, 6.294, 16.54], [-0.038, 0.002, 13.736], [-3.222, 0.002, 13.715], [-6.376, 0.0, 13.691], [-9.516, -0.0, 13.693], [0.044, 3.148, 13.718], [-3.143, 3.148, 13.738], [-6.346, 3.148, 13.745], [-9.552, 3.148, 13.745], [-11.125, -1.576, 13.806], [-1.59, 1.574, 13.807], [-4.771, 1.577, 13.802], [-7.948, 1.578, 13.799], [-11.124, 1.576, 13.803], [-1.59, 4.72, 13.807], [-4.771, 4.716, 13.805], [-7.948, -1.578, 13.803], [-11.127, 1.573, 11.54], [-1.59, 4.72, 11.54], [-4.769, 4.72, 11.54], [-7.948, -1.573, 11.54], [-11.127, -1.573, 11.54], [-1.59, 1.573, 11.54], [-4.769, 1.573, 11.54], [-7.948, 1.573, 11.54], [-9.537, 3.146, 11.636], [0.0, 0.0, 11.636], [-3.179, 0.0, 11.636], [-6.358, 0.0, 11.636], [-9.537, 0.0, 11.636], [0.0, 3.146, 11.636], [-3.179, 3.146, 11.636], [-6.358, 3.146, 11.636], [-9.537, 0.0, 9.423], [0.0, 3.146, 9.423], [-3.179, 3.146, 9.423], [-6.358, 3.146, 9.423], [-9.537, 3.146, 9.423], [0.0, 0.0, 9.423], [-3.179, 0.0, 9.423], [-6.358, 0.0, 9.423], [-7.948, 1.573, 9.289], [-11.127, 1.573, 9.289], [-1.59, 4.72, 9.289], [-4.769, 4.72, 9.289], [-7.948, -1.573, 9.289], [-11.127, -1.573, 9.289], [-1.59, 1.573, 9.289], [-4.769, 1.573, 9.289], [-7.948, -1.573, 7.248], [-11.127, -1.573, 7.248], [-1.59, 1.573, 7.248], [-4.769, 1.573, 7.248], [-7.948, 1.573, 7.248], [-11.127, 1.573, 7.248], [-1.59, 4.72, 7.248], [-4.769, 4.72, 7.248], [-6.358, 0.0, 7.082], [-9.537, 0.0, 7.082], [0.0, 3.146, 7.082], [-3.179, 3.146, 7.082], [-6.358, 3.146, 7.082], [-9.537, 3.146, 7.082], [0.0, 0.0, 7.082], [-3.179, 0.0, 7.082]]}}, {"contact_thickness": "5 planes", "contact_strains": [0.0048, -0.0056], "area_A2": 80.02, "weight": 0.5, "values": {"electron_barrier_eV": 0.263, "hole_barrier_eV": 1.79, "work_function_of_slab_underside_eV": 3.734, "vacuum_level_change_on_adding_sheet_eV": 1.301, "rigid_work_of_separation_J_per_m2": 0.929, "spacing_between_outer_planes_A": 2.761}, "largest_force_eV_per_A": 0.03, "structure_from_learned_potential": {"cell_A": [[0.0, 6.293, 0.0], [-12.716, -3.146, 0.0], [0.0, 0.0, 28.792]], "symbols": ["Hf", "S", "S", "Hf", "S", "S", "Hf", "S", "S", "Hf", "S", "S", "Hf", "S", "S", "Hf", "S", "S", "Hf", "S", "S", "Nb", "Nb", "Nb", "Nb", "Nb", "Nb", "Nb", "Nb", "C", "C", "C", "C", "C", "C", "C", "C", "Nb", "Nb", "Nb", "Nb", "Nb", "Nb", "Nb", "Nb", "C", "C", "C", "C", "C", "C", "C", "C", "Nb", "Nb", "Nb", "Nb", "Nb", "Nb", "Nb", "Nb", "C", "C", "C", "C", "C", "C", "C", "C", "Nb", "Nb", "Nb", "Nb", "Nb", "Nb", "Nb", "Nb", "C", "C", "C", "C", "C", "C", "C", "C", "Nb", "Nb", "Nb", "Nb", "Nb", "Nb", "Nb", "Nb", "C", "C", "C", "C", "C", "C", "C", "C"], "positions_A": [[-20.186, 2.098, 20.376], [-20.185, 4.202, 21.79], [-18.416, 3.151, 18.873], [-16.554, 2.098, 20.367], [-16.556, 4.196, 21.79], [-14.768, 3.154, 18.9], [-18.364, 5.245, 20.369], [-18.362, 7.344, 21.789], [-16.504, 6.296, 18.87], [-12.918, 2.098, 20.365], [-12.92, 4.192, 21.792], [-11.097, 3.153, 18.912], [-14.732, 5.245, 20.378], [-14.733, 7.349, 21.79], [-12.901, 6.291, 18.864], [-9.282, 2.098, 20.365], [-9.281, 4.193, 21.791], [-7.43, 3.153, 18.896], [-11.101, 5.244, 20.378], [-11.1, 7.349, 21.79], [-9.306, 6.292, 18.865], [0.011, -0.0, 15.905], [-3.149, 0.0, 15.916], [-6.329, 0.002, 15.939], [-9.526, 0.002, 15.954], [-0.012, 3.148, 15.955], [-3.211, 3.148, 15.942], [-6.393, 3.147, 15.919], [-9.556, 3.146, 15.906], [-11.129, -1.572, 16.092], [-1.591, 1.573, 16.093], [-4.769, 1.571, 16.094], [-7.948, 1.568, 16.099], [-11.129, 1.568, 16.099], [-1.594, 4.714, 16.099], [-4.774, 4.716, 16.094], [-7.951, -1.573, 16.093], [-11.127, 1.573, 13.794], [-1.59, 4.72, 13.794], [-4.769, 4.72, 13.794], [-7.948, -1.573, 13.794], [-11.127, -1.573, 13.794], [-1.59, 1.573, 13.794], [-4.769, 1.573, 13.794], [-7.948, 1.573, 13.794], [-9.537, 3.146, 13.83], [0.0, 0.0, 13.83], [-3.179, 0.0, 13.83], [-6.358, 0.0, 13.83], [-9.537, 0.0, 13.83], [0.0, 3.146, 13.83], [-3.179, 3.146, 13.83], [-6.358, 3.146, 13.83], [-9.537, 0.0, 11.556], [0.0, 3.146, 11.556], [-3.179, 3.146, 11.556], [-6.358, 3.146, 11.556], [-9.537, 3.146, 11.556], [0.0, 0.0, 11.556], [-3.179, 0.0, 11.556], [-6.358, 0.0, 11.556], [-7.948, 1.573, 11.557], [-11.127, 1.573, 11.557], [-1.59, 4.72, 11.557], [-4.769, 4.72, 11.557], [-7.948, -1.573, 11.557], [-11.127, -1.573, 11.557], [-1.59, 1.573, 11.557], [-4.769, 1.573, 11.557], [-7.948, -1.573, 9.341], [-11.127, -1.573, 9.341], [-1.59, 1.573, 9.341], [-4.769, 1.573, 9.341], [-7.948, 1.573, 9.341], [-11.127, 1.573, 9.341], [-1.59, 4.72, 9.341], [-4.769, 4.72, 9.341], [-6.358, 0.0, 9.288], [-9.537, 0.0, 9.288], [0.0, 3.146, 9.288], [-3.179, 3.146, 9.288], [-6.358, 3.146, 9.288], [-9.537, 3.146, 9.288], [0.0, 0.0, 9.288], [-3.179, 0.0, 9.288], [-6.358, 3.146, 7.215], [-9.537, 3.146, 7.215], [0.0, 0.0, 7.215], [-3.179, 0.0, 7.215], [-6.358, 0.0, 7.215], [-9.537, 0.0, 7.215], [0.0, 3.146, 7.215], [-3.179, 3.146, 7.215], [-4.769, 4.72, 7.0], [-7.948, -1.573, 7.0], [-11.127, -1.573, 7.0], [-1.59, 1.573, 7.0], [-4.769, 1.573, 7.0], [-7.948, 1.573, 7.0], [-11.127, 1.573, 7.0], [-1.59, 4.72, 7.0]]}, "structure_after_dft": {"cell_A": [[0.0, 6.293, 0.0], [-12.716, -3.146, 0.0], [0.0, 0.0, 28.792]], "symbols": ["Hf", "S", "S", "Hf", "S", "S", "Hf", "S", "S", "Hf", "S", "S", "Hf", "S", "S", "Hf", "S", "S", "Hf", "S", "S", "Nb", "Nb", "Nb", "Nb", "Nb", "Nb", "Nb", "Nb", "C", "C", "C", "C", "C", "C", "C", "C", "Nb", "Nb", "Nb", "Nb", "Nb", "Nb", "Nb", "Nb", "C", "C", "C", "C", "C", "C", "C", "C", "Nb", "Nb", "Nb", "Nb", "Nb", "Nb", "Nb", "Nb", "C", "C", "C", "C", "C", "C", "C", "C", "Nb", "Nb", "Nb", "Nb", "Nb", "Nb", "Nb", "Nb", "C", "C", "C", "C", "C", "C", "C", "C", "Nb", "Nb", "Nb", "Nb", "Nb", "Nb", "Nb", "Nb", "C", "C", "C", "C", "C", "C", "C", "C"], "positions_A": [[-20.178, 2.078, 20.289], [-20.185, 4.184, 21.69], [-18.417, 3.132, 18.785], [-16.55, 2.081, 20.272], [-16.552, 4.174, 21.702], [-14.782, 3.142, 18.795], [-18.359, 5.226, 20.276], [-18.355, 7.322, 21.7], [-16.496, 6.275, 18.784], [-12.916, 2.088, 20.249], [-12.916, 4.166, 21.701], [-11.092, 3.147, 18.806], [-14.732, 5.225, 20.292], [-14.722, 7.332, 21.688], [-12.896, 6.266, 18.781], [-9.276, 2.087, 20.252], [-9.275, 4.167, 21.701], [-7.408, 3.14, 18.794], [-11.096, 5.228, 20.299], [-11.096, 7.338, 21.683], [-9.303, 6.267, 18.781], [0.019, -0.002, 15.948], [-3.132, -0.0, 15.975], [-6.316, 0.001, 15.997], [-9.52, 0.001, 16.006], [-0.013, 3.147, 16.006], [-3.219, 3.148, 15.999], [-6.407, 3.148, 15.978], [-9.562, 3.146, 15.95], [-11.128, -1.57, 16.069], [-1.587, 1.575, 16.072], [-4.768, 1.572, 16.077], [-7.95, 1.569, 16.076], [-11.127, 1.568, 16.073], [-1.587, 4.715, 16.076], [-4.769, 4.718, 16.078], [-7.951, -1.572, 16.073], [-11.127, 1.573, 13.838], [-1.59, 4.72, 13.838], [-4.769, 4.72, 13.838], [-7.948, -1.573, 13.838], [-11.127, -1.573, 13.838], [-1.59, 1.573, 13.838], [-4.769, 1.573, 13.838], [-7.948, 1.573, 13.838], [-9.537, 3.146, 13.837], [0.0, 0.0, 13.837], [-3.179, 0.0, 13.837], [-6.358, 0.0, 13.837], [-9.537, 0.0, 13.837], [0.0, 3.146, 13.837], [-3.179, 3.146, 13.837], [-6.358, 3.146, 13.837], [-9.537, 0.0, 11.591], [0.0, 3.146, 11.591], [-3.179, 3.146, 11.591], [-6.358, 3.146, 11.591], [-9.537, 3.146, 11.591], [0.0, 0.0, 11.591], [-3.179, 0.0, 11.591], [-6.358, 0.0, 11.591], [-7.948, 1.573, 11.59], [-11.127, 1.573, 11.59], [-1.59, 4.72, 11.59], [-4.769, 4.72, 11.59], [-7.948, -1.573, 11.59], [-11.127, -1.573, 11.59], [-1.59, 1.573, 11.59], [-4.769, 1.573, 11.59], [-7.948, -1.573, 9.361], [-11.127, -1.573, 9.361], [-1.59, 1.573, 9.361], [-4.769, 1.573, 9.361], [-7.948, 1.573, 9.361], [-11.127, 1.573, 9.361], [-1.59, 4.72, 9.361], [-4.769, 4.72, 9.361], [-6.358, 0.0, 9.337], [-9.537, 0.0, 9.337], [0.0, 3.146, 9.337], [-3.179, 3.146, 9.337], [-6.358, 3.146, 9.337], [-9.537, 3.146, 9.337], [0.0, 0.0, 9.337], [-3.179, 0.0, 9.337], [-6.358, 3.146, 7.241], [-9.537, 3.146, 7.241], [0.0, 0.0, 7.241], [-3.179, 0.0, 7.241], [-6.358, 0.0, 7.241], [-9.537, 0.0, 7.241], [0.0, 3.146, 7.241], [-3.179, 3.146, 7.241], [-4.769, 4.72, 7.066], [-7.948, -1.573, 7.066], [-11.127, -1.573, 7.066], [-1.59, 1.573, 7.066], [-4.769, 1.573, 7.066], [-7.948, 1.573, 7.066], [-11.127, 1.573, 7.066], [-1.59, 4.72, 7.066]]}}], "notes_on_the_results": {"known_limit": "For monolayer HfS₂ on NbC(100), the barriers depend on where in the sheet its HSE06 edges are lined up. If r²SCAN+rVV10's potential is read at the face that is away from the contact, in place of the innermost atoms, the electron barrier is about 0.16 eV lower, and the hole barrier as much higher, which is 8% of the sheet's gap. Which reading is the better is untested here, so that is an uncertainty, and not a correction. Both come from the same runs of our DFT code, and differ because the contact doesn't shift the potential evenly through the sheet.", "notes": ["in the slab's own method the sheet's conduction edge lies at +0.07 eV from the Fermi level, so with 0.1 eV of smearing electrons enter that band and hold the Fermi level there; the electron barrier uses HSE06's edge with its spin–orbit shift, which lies at +0.19 eV from that one", "some of the sheet's atoms lie about a bond's length from the contact's, so mixed states may lie in its gap"]}, "run_times": ["starting structure from the learned potential PET-MAD, 2 runs (85 to 101 atoms): 27 to 35 s each on 16 vCPUs (Intel Xeon).", "r²SCAN+rVV10 relaxation in our DFT code (85 atoms): 327 s on 16 vCPUs (AMD EPYC).", "r²SCAN+rVV10 single point in our DFT code, 2 runs (85 to 101 atoms): 86 to 193 s each on 60 vCPUs (Intel Xeon).", "r²SCAN+rVV10 single points on the whole and its two parts in our DFT code (85 atoms): 155 s on 16 vCPUs (AMD EPYC).", "r²SCAN+rVV10 relaxation in our DFT code (101 atoms): 868 s on 60 vCPUs (Intel Xeon).", "r²SCAN+rVV10 single points on the whole and its two parts in our DFT code (101 atoms): 154 s on 60 vCPUs (AMD EPYC)."]}